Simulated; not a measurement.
{"formula": "Sr2Mg15Ag2", "space_group": "R-3m", "property": "electric field gradients and quadrupole couplings", "method": {"name": "r²SCAN", "program": "dft", "known_error": "In our tests on 74 crystals, 83 quadrupole couplings of various elements lay typically 10% from the measured ones, and within 25% four times in five, though small ones can be far off."}, "notes": ["The gradients are for atoms at rest. Vzz is the tensor's principal value of largest size. A coupling is the size of eQVzz/h, for the isotope's tabulated quadrupole moment Q (Stone, IAEA, INDC(NDS)-0833, 2021). A site's number counts its element's sites in the structure's order."], "caution": "Some of these results are doubtful; see the notes after them.", "structure": {"cell": {"a": 10.351, "c": 15.195}, "sites": [["Sr", "6c", 0, 0, 0.3342], ["Mg", "9d", 0.5, 0, 0.5], ["Mg", "18f", 0.2899, 0, 0], ["Mg", "18h", 0.1648, 0.8352, 0.1803], ["Ag", "6c", 0, 0, 0.0973]], "relaxed_in": "r²SCAN", "starting_structure": "a calculated one from the Alexandria database"}, "values": {"sites": {"Sr": {"Vzz_1e21_V_per_m2": 0.4, "asymmetry": 0.0, "isotope": "87Sr", "quadrupole_coupling_size_MHz": 2.96, "highest_NQR_line_MHz": 0.493}, "Mg1": {"Vzz_1e21_V_per_m2": 0.4, "asymmetry": 0.7, "Vzz_axis": "towards a neighbouring Ag", "isotope": "25Mg", "quadrupole_coupling_size_MHz": 1.94, "highest_NQR_line_MHz": 0.538}, "Mg2": {"Vzz_1e21_V_per_m2": 0.77, "asymmetry": 0.67, "Vzz_axis": "at right angles to c", "isotope": "25Mg", "quadrupole_coupling_size_MHz": 3.68, "highest_NQR_line_MHz": 1.03}, "Mg3": {"Vzz_1e21_V_per_m2": -0.77, "asymmetry": 0.65, "Vzz_axis": "at right angles to c", "isotope": "25Mg", "quadrupole_coupling_size_MHz": 3.69, "highest_NQR_line_MHz": 1.04}, "Ag": {"Vzz_1e21_V_per_m2": 1.28, "asymmetry": 0.0}}}, "ground_state": {"method": "r²SCAN", "program": "dft", "energy_above_hull_meV_per_atom": 61, "magnetic_order": "none"}, "notes_on_the_results": {"notes": ["At Mg1, a coarser mesh of k-points changes the gradient by 9%.", "At Sr and Ag, a coarser mesh of k-points may change the gradient by up to a quarter, or by 0.04 × 10²¹ V/m² where it is small."]}, "run_times": {"this_property": ["r²SCAN single point with electric field gradients, 2 runs (19 atoms): 16 s (200 k-points) and 24 s (500 k-points) on 16 vCPUs (Intel Xeon)."]}}